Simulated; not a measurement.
{"formula": "NaCo3(HAsO4)2(AsO4)", "space_group": "C2/c", "property": "refractive index and optical absorption", "method": {"name": "r²SCAN+U by independent particles, moved to HSE06's gap, without excitons, local fields, phonons or spin–orbit coupling", "program": "dft", "known_error": "We have no test on magnets, and in our tests on 54 other crystals with direct gaps over 1.2 eV, it missed the refractive index measured below the gap by 3% on average."}, "notes": ["In a magnet one shift for all transitions is crude, and those within an ion's own shell, which colour many such crystals, are missing.", "The onsets share the error of HSE06's gap. In our tests on 44 magnetic insulators of 3d metals, HSE06 missed the measured gap, mostly an edge of absorption, by 0.7 eV on average, and was usually too wide.", "The remaining notes are on the crystal's structure and ground state.", "In our tests on oxides, the gap in r²SCAN with a U missed measured ones by 0.5 eV on average, and was about as often too wide as too narrow.", "r²SCAN+U can choose the wrong magnetic order, or give one to a crystal that really has none."], "values": {"refractive_index_at_long_wavelengths": 1.8, "electronic_permittivity": 3.23, "refractive_index_at_589_nm": 1.83, "refractive_index_at_589_nm_by_polarisation": {"nearly perpendicular to the bc plane": 1.8, "at 8° from c": 1.82, "along b": 1.85}, "birefringence_at_long_wavelengths": 0.05, "birefringence_at_589_nm": 0.052, "abbe_number": 40, "onset_of_direct_absorption_at_1_per_μm_eV": 4.63, "onset_above_band_gap_eV": 0.69, "onset_of_direct_absorption_at_10_per_μm_eV": 5.59, "direct_absorption_at_589_nm_per_μm": 0, "efficiency_of_an_ideal_solar_cell_0.5_μm_thick_by_direct_absorption_percent": 0.0}, "structure": {"cell": {"a": 12.037, "b": 12.39, "c": 6.789, "beta": 113.03}, "sites": [["Na", "4e", 0, -0.0065, 0.25], ["Co", "4e", 0, 0.7166, 0.25], ["Co", "8f", 0.2062, 0.1617, 0.6151], ["H", "8f", 0.1145, 0.4941, 0.8068], ["As", "4e", 0, 0.3146, 0.25], ["As", "8f", 0.2173, 0.1145, 0.1117], ["O", "8f", 0.0341, 0.2379, 0.4745], ["O", "8f", 0.1167, 0.3973, 0.2726], ["O", "8f", 0.1316, 0.4087, 0.8377], ["O", "8f", 0.1461, 0.0037, 0.5957], ["O", "8f", 0.152, 0.1773, 0.8737], ["O", "8f", 0.2124, 0.1878, 0.3152]], "relaxed_in": "r²SCAN+U (U = 2.3 eV on Co)", "starting_structure": "a calculated one from the Materials Project"}, "ground_state": {"method": "r²SCAN+U", "program": "dft", "energy_above_hull_meV_per_atom": 0, "magnetic_order": "antiferromagnetic"}, "notes_on_the_results": {"notes": ["Every transition is moved up by 0.88 eV, which makes the least direct gap 3.95 eV, as in HSE06. That is also its band gap, to within 0.02 eV.", "The transition across r²SCAN+U's least direct gap is weak: its Kane energy 2|p|²/m is 0.05 eV, as a mean over polarisations. That is summed over the 2 transitions within about 0.03 eV of the lowest. The first transition at that point whose mean Kane energy is 1 eV or more lies 1.98 eV higher.", "Direct absorption that is under 1 per μm, but can still matter in a thick piece, begins at the least direct gap of 3.95 eV.", "Some polarisation reaches 1 per μm at 4.59 eV, and at 4.75 eV all of them do, a spread of 0.15 eV. The first polarisation lies at 23° from c and the last at 33° from a, 84° apart.", "Up to 11 eV, the mean ε₂, smoothed by 0.1 eV, has a peak of 2.3 at 7.1 eV."]}, "run_times": {"this_property": ["HSE06 single point with band energies (84 atoms, 6 k-points, bands at 1 k-point, spin-polarised): 2.9 min on 32 vCPUs (AMD EPYC).", "r²SCAN+U single point with independent-particle optics (84 atoms, 48 k-points, 12-point k-mesh for the optics, 634 bands, k·p interpolation between the k-points, spin-polarised): 8.2 min on 16 vCPUs (AMD EPYC).", "r²SCAN+U single point with independent-particle optics (84 atoms, 48 k-points, 1 k-point for the optics, 181 empty bands, spin-polarised): 38 min on 16 vCPUs (AMD EPYC).", "Together these used 14 vCPU-hours."]}}